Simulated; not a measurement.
{"formula": "SrGa2Te4", "space_group": "I4/m", "property": "effective masses", "method": {"name": "r²SCAN+rVV10 without spin–orbit coupling or phonons, as the bare bands' conductivity masses, averaged over each edge's carriers at 300 K", "program": "The DFT code and BoltzTraP2 26.3.1", "known_error": "In our tests against HSE06 with spin–orbit coupling, r²SCAN's mean masses were 8% off for the electrons of 12 semiconductors and 13% off for the holes of nine, which were mostly too light."}, "notes": ["A carrier's mass is the harmonic mean over directions.", "The distance to the next band is the least at one k-point, among the states within 0.1 eV of the edge.", "Spin–orbit coupling on its heavy atoms can change the masses markedly.", "Coordinates of k are in the reciprocal axes of the conventional cell.", "The remaining notes are on the crystal's structure and ground state.", "Without spin–orbit coupling, a narrow gap in r²SCAN+rVV10 of a compound of Sb, Te, Hg or Tl can be too wide as well as too narrow.", "With spin–orbit coupling a gap in r²SCAN+rVV10 is usually too narrow, so it needn't be nearer the real one than the gap without."], "caution": "The crystal's structure or ground state is in some doubt; see the notes after the results.", "structure": {"cell": {"a": 8.435, "c": 6.609}, "sites": [["Sr", "2a", 0, 0, 0], ["Ga", "4d", 0, 0.5, 0.25], ["Te", "8h", 0.1901, 0.3475, 0]], "relaxed_in": "r²SCAN+rVV10", "starting_structure": "a calculated one from the Alexandria database"}, "values": {"electron_mass_mₑ": 0.28, "electron_masses_by_direction_mₑ": {"in the ab plane": 0.32, "along c": 0.24}, "electron_density_of_states_mass_mₑ": 0.28, "effective_density_of_conduction_states_at_300_K_per_cm3": 3.8e+18, "conduction_bottom_at": "zone-boundary point k = (1, 0, 0)", "distance_to_the_next_conduction_band_eV": 2.1, "hole_mass_mₑ": 0.42, "hole_masses_by_direction_mₑ": {"in the ab plane": 1.2, "along c": 0.18}, "hole_density_of_states_mass_mₑ": 0.61, "effective_density_of_valence_states_at_300_K_per_cm3": 1.2e+19, "valence_top_at": "Γ", "distance_to_the_next_valence_band_eV": 0.15}, "ground_state": {"method": "r²SCAN+rVV10", "program": "dft", "energy_above_hull_meV_per_atom": 83, "magnetic_order": "none"}, "notes_on_the_results": {"notes": ["The remaining notes are on the crystal's structure and ground state.", "The crystal lies 83 meV per atom above another structure of this formula, a measured one (COD 1536651) in space group Cccm."]}, "run_times": {"this_property": ["r²SCAN+rVV10 single point with band energies (7 atoms, 96 k-points, bands at 42 k-points): 22 s on 4 vCPUs (Intel Xeon).", "r²SCAN+rVV10 single point with band energies, 5 runs (7 atoms, 96 k-points): from 9 s (bands at 320 k-points) to 25 s (bands at 225 k-points) on 16 vCPUs (Intel Xeon), summing to 72 s.", "BoltzTraP2, band interpolation and Boltzmann transport (7 atoms, 4 bands, 743 irreducible k-points): 20 s on 4 vCPUs (AMD EPYC).", "Together these used 22 vCPU-minutes."]}}